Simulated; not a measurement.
{"formula": "GaAlP2", "space_group": "R3m", "property": "point defect", "of": {"defect": "P on Ga's site"}, "method": {"name": "HSE06 supercell at one k-point, with the atoms held where r²SCAN left them after a search in PBEsol, and corrected for its size", "program": "VASP 6.6.1, with our DFT code for the band gap and the permittivities, and pydefect 0.10.1 for the correction", "known_error": "This sort of defect wasn't checked systematically, but donors' levels deeper than 0.1 eV were 0.3 eV from measured ones on average, and anion vacancies' 0.5 eV."}, "notes": ["Charges from +2 to −2 were calculated, in a supercell of 48 atoms whose images lie 10.2 Å apart. There, at one mean-value k-point, away from Γ, VASP relaxed 16 defect structures with PBEsol, and then, with r²SCAN, the best at each charge that the defect held. A relaxation stops, often at its first step in the second functional, once it is predicted to gain under 4 meV more in the first or 8 meV in the second, and that gain is counted. One that runs out of steps may have up to 50 meV left. The size correction (after Kumagai and Oba) uses a static permittivity of 10.4 to 10.5 by axis.", "Only the nearest neighbours are listed, so longer bonds may be left out.", "The remaining notes are on the crystal's structure and ground state.", "The gap in r²SCAN is typically 20 to 30% too narrow, by our tests."], "caution": "Some of these results are doubtful; see the notes after them.", "structure": {"cell": {"a": 3.866, "c": 18.936}, "sites": [["Ga", "3a", 0, 0, 0], ["Al", "3a", 0, 0, 0.4997], ["P", "3a", 0, 0, 0.125], ["P", "3a", 0, 0, 0.6249]], "relaxed_in": "r²SCAN", "starting_structure": "a guess, made by putting other elements into another crystal's structure, and relaxing or resizing it with learned potentials"}, "values": {"host_band_gap_eV": 2.26, "stable_charges": [2, 1, 0, -1], "transition_levels": [{"charges": "+2/+1", "above_valence_band_eV": 1.24, "below_conduction_band_eV": 1.02}, {"charges": "+1/0", "above_valence_band_eV": 1.28, "below_conduction_band_eV": 0.98}, {"charges": "0/-1", "above_valence_band_eV": 2.21, "below_conduction_band_eV": 0.05}]}, "ground_state": {"method": "r²SCAN", "program": "our DFT code", "energy_above_hull_meV_per_atom": 3, "magnetic_order": "none"}, "notes_on_the_results": {"notes": ["VASP then ran HSE06 on five of the defect's structures and on the perfect cell, with the atoms held. Those are the states that were stable in r²SCAN or might become so, and the hybrid hasn't tested any other charge. The valence-band top is the perfect cell's highest level, moved by r²SCAN's step from its k-point to the true top, and the gap of 2.3 eV is HSE06's by our DFT code.", "As the Fermi level rises through the gap, the defect's charge goes from +2 to +1, then 0, then −1. (+2/+1) lies 1.24 eV above the valence-band top and 1.02 eV below the conduction-band bottom. (+1/0) lies 1.28 eV above the valence-band top and 0.98 eV below the conduction-band bottom. (0/−1) lies 2.21 eV above the valence-band top and 0.05 eV below the conduction-band bottom.", "Counting from the valence-band top, the study from r²SCAN's energies, in the same gap, has (+2/+1) at 1.13 eV; (+1/0) at 1.34 eV; (0/−1) at 2.10 eV.", "At a charge of +2, it has 4 P at 2.25 Å, where Ga had 4 P at 2.37 Å. At a charge of +1, with one unpaired electron and 66% of the atoms' spin on three P, it has 4 P at 2.31 to 2.38 Å, where Ga had 4 P at 2.37 Å. At a charge of 0, it has 3 P at 2.24 Å, where Ga had 4 P at 2.37 Å (of which 1 P is now 3.52 Å away), and lies 1.2 Å off the site. At a charge of −1, with one unpaired electron and 58% of the atoms' spin on two P, it has 3 P at 2.27 to 2.36 Å, where Ga had 4 P at 2.37 Å (of which 1 P is now 3.34 Å away), and lies 1.0 Å off the site.", "The charge +1 is stable by only 0.02 eV, which is within this method's error, so it may not be stable at all. The level (0/−1) lies so near the conduction-band bottom that the charge −1 may not be stable."]}, "run_times": {"this_property": ["Our DFT code, r²SCAN single point (4 atoms, 108 k-points): 4 s on 4 vCPUs (AMD EPYC).", "Our DFT code, HSE06 single point with band energies (4 atoms, 108 k-points, bands at 1 k-point): 13 s on 16 vCPUs (AMD EPYC).", "Our DFT code, r²SCAN single point with band energies (4 atoms, 256 k-points, bands at 4 k-points): 3 s on 4 vCPUs (AMD EPYC).", "Our DFT code, r²SCAN DFPT Γ-point phonons, permittivity and Born charges with their ground state (4 atoms, 196 k-points, further k-points of its own for the field's response): 23 s on 4 vCPUs (AMD EPYC).", "pydefect, finite-size charge corrections, 20 runs: 1 to 3 s each on 4 vCPUs, summing to 32 s.", "Its runs, timed or not, include those on the perfect crystal, and the semilocal search for the defect's structures."]}}